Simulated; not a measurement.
{"formula": "ZnSnF4", "space_group": "P1", "property": "electric field gradients and quadrupole couplings", "method": {"name": "r²SCAN", "program": "dft", "known_error": "In our tests on 74 crystals, 83 quadrupole couplings of various elements lay typically 10% from the measured ones, and within 25% four times in five, though small ones can be far off."}, "notes": ["The gradients are for atoms at rest. Vzz is the tensor's principal value of largest size. A coupling is the size of eQVzz/h, for the isotope's tabulated quadrupole moment Q (Stone, IAEA, INDC(NDS)-0833, 2021). A site's number counts its element's sites in the structure's order.", "Spin–orbit coupling is left out, which can move the gradients at and beside Sn. In our tests it moved some heavy elements' by next to nothing, and Bi's in Bi₂Se₃ by over half.", "The remaining notes are on the crystal's structure and ground state.", "The gap of a halide in r²SCAN is typically 25 to 35% too narrow, by our tests."], "caution": "Some of these results are doubtful; see the notes after them.", "values": {"sites": {"Zn1": {"Vzz_1e21_V_per_m2": 3.53, "asymmetry": 0.8, "Vzz_axis": "at 81° to its shortest bond (to F)", "isotope": "67Zn", "quadrupole_coupling_size_MHz": 10.4, "highest_NQR_line_MHz": 2.85}, "Zn2": {"Vzz_1e21_V_per_m2": -2.95, "asymmetry": 0.49, "Vzz_axis": "at 16° to its shortest bond (to F)", "isotope": "67Zn", "quadrupole_coupling_size_MHz": 8.69, "highest_NQR_line_MHz": 2.5}, "Sn1": {"Vzz_1e21_V_per_m2": -17.9, "asymmetry": 0.45}, "Sn2": {"Vzz_1e21_V_per_m2": -24.8, "asymmetry": 0.31}, "F1": {"Vzz_1e21_V_per_m2": 7.63, "asymmetry": 0.92}, "F2": {"Vzz_1e21_V_per_m2": 9.57, "asymmetry": 0.34}, "F3": {"Vzz_1e21_V_per_m2": -7.25, "asymmetry": 0.7}, "F4": {"Vzz_1e21_V_per_m2": -6.93, "asymmetry": 0.34}, "F5": {"Vzz_1e21_V_per_m2": 9.28, "asymmetry": 0.44}, "F6": {"Vzz_1e21_V_per_m2": -7.42, "asymmetry": 0.38}, "F7": {"Vzz_1e21_V_per_m2": 8.76, "asymmetry": 0.45}, "F8": {"Vzz_1e21_V_per_m2": -7.01, "asymmetry": 0.4}}}, "structure": {"cell": {"a": 4.977, "b": 5.552, "c": 7.033, "alpha": 108.06, "beta": 107.65, "gamma": 90.79}, "sites": [["Zn", "1a", 0, 0, 0], ["Zn", "1a", 0.4938, 0.5338, 0.9866], ["Sn", "1a", 0.2299, 0.5837, 0.3873], ["Sn", "1a", 0.7767, 0.1784, 0.5705], ["F", "1a", 0.0343, 0.9417, 0.7019], ["F", "1a", 0.1507, 0.4289, 0.7158], ["F", "1a", 0.261, 0.7843, 0.129], ["F", "1a", 0.3115, 0.3084, 0.1062], ["F", "1a", 0.6678, 0.7489, 0.8743], ["F", "1a", 0.7358, 0.2587, 0.8878], ["F", "1a", 0.8146, 0.6658, 0.273], ["F", "1a", 0.9926, 0.2081, 0.2996]], "relaxed_in": "r²SCAN", "starting_structure": "a calculated one from the Alexandria database"}, "ground_state": {"method": "r²SCAN", "program": "dft", "energy_above_hull_meV_per_atom": 35, "magnetic_order": "none"}, "notes_on_the_results": {"notes": ["Where the asymmetry is near 1, Vzz's sign and axis say little.", "The remaining notes are on the crystal's structure and ground state.", "Another structure of this formula, one from Alexandria in space group P-1, lies 16 meV per atom below the crystal."]}, "run_times": {"this_property": ["r²SCAN single point with electric field gradients (12 atoms, 240 k-points): 14 s on 16 vCPUs (AMD EPYC)."]}}